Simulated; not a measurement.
{"formula": "Na2Mo3Te3O16", "space_group": "C2", "property": "orbital make-up of the electronic states", "method": {"name": "r²SCAN, with Löwdin's projections of the states", "program": "our DFT code", "known_error": "In our tests on 61 crystals, our DFT code and VASP agreed within 0.05 eV on a centre and 1 point on a share nine times in ten, but another choice of orbitals often changes a share by 10 to 60% of itself, and typically moves a centre by 0.1 eV, or by 0.3 for an early metal's d and 0.7 for a metal's p."}, "notes": ["Our DFT code projects the states on free atoms' orbitals, made orthogonal by Löwdin's method, and our own script averages over energy, so counts and shares are approximate.", "A shell's centre is the mean energy of the middle 80% of its filled states, over all its element's atoms, and its marks are the means around their 10% and 90% points. Its count includes its share of the bonds, so a formally empty shell has one too.", "What a shell has below the lowest energy that is counted, as in the 2s bands of N, O and F, is left out, so its count can be short.", "Energies are from the valence-band top, and states are counted down to −12 eV, or −17 for Te 5s. A shell may have gaps between its marks, so its centre is a mean and needn't be a level. Weight in a distant band can pull a mark far out, and the centre too.", "The shares of the highest filled and the lowest empty state are means over any states that are degenerate with them. Those within 0.3 eV can differ, since a flatter band nearby can outweigh that state.", "The rest of the states lies in shells that aren't named, such as most elements' outer s, or in no orbital, as between the atoms. Most metals' empty p shells aren't projected on, so their neighbours' counts and shares take in part of that weight.", "These states are calculated without spin–orbit coupling, which would split Te 5p.", "The remaining notes are on the crystal's structure and ground state.", "The gap in r²SCAN is typically 20 to 30% too narrow, by our tests."], "values": {"filled_shells": {"Mo 4d": {"electrons_per_atom": 3.4, "centre_eV": -4.45, "lower_mark_eV": -6.0, "upper_mark_eV": -2.9}, "Te 5s": {"electrons_per_atom": 1.4, "centre_eV": -8.08, "lower_mark_eV": -11.0, "upper_mark_eV": -0.9}, "Te 5p": {"electrons_per_atom": 1.8, "centre_eV": -4.45, "lower_mark_eV": -6.4, "upper_mark_eV": -1.3}, "O 2p": {"electrons_per_atom": 4.8, "centre_eV": -2.82, "lower_mark_eV": -5.6, "upper_mark_eV": -1.0}}, "shares_within_0.3_eV_of_the_valence_band_top_percent": {"O 2p": 79, "Te 5s": 9, "Te 5p": 8, "Mo 4d": 1, "the rest": 3}, "shares_within_0.3_eV_of_the_conduction_band_bottom_percent": {"Mo 4d": 58, "O 2p": 31, "Te 5p": 5, "the rest": 5}, "shares_of_the_highest_filled_state_percent": {"O 2p": 76, "Te 5s": 11, "Te 5p": 10, "Mo 4d": 1, "the rest": 3}, "shares_of_the_lowest_empty_state_percent": {"Mo 4d": 59, "O 2p": 28, "Te 5p": 8, "the rest": 6}}, "structure": {"cell": {"a": 10.382, "b": 11.29, "c": 7.301, "beta": 127.9}, "sites": [["Na", "2a", 0, 0, 0], ["Na", "2b", 0, 0.3991, 0.5], ["Mo", "2a", 0, 0.4961, 0], ["Mo", "4c", 0.227, 0.6572, 0.4795], ["Te", "2b", 0, 0.9078, 0.5], ["Te", "4c", 0.2194, 0.7454, 1.0005], ["O", "4c", 0.0274, 0.6504, 0.8388], ["O", "4c", 0.0529, 0.4028, 0.8673], ["O", "4c", 0.0629, 0.1595, 0.3244], ["O", "4c", 0.0977, 0.8863, 0.8427], ["O", "4c", 0.1622, 0.794, 0.5693], ["O", "4c", 0.1871, 0.5541, 0.6126], ["O", "4c", 0.2153, 0.5432, 0.2643], ["O", "4c", 0.2416, 0.7848, 0.2656]], "relaxed_in": "r²SCAN", "starting_structure": "a measured one from the Crystallography Open Database"}, "ground_state": {"method": "r²SCAN", "program": "our DFT code", "energy_above_hull_meV_per_atom": 9, "magnetic_order": "none"}, "run_times": {"this_property": ["Our DFT code, r²SCAN single point with density of states (24 atoms, 80 k-points, 810-point k-mesh for the density of states): 2.9 min on 16 vCPUs (AMD EPYC)."]}}